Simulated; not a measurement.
{"formula": "Ba4SrAl5Sn", "space_group": "P-6m2", "property": "Bader charges", "method": {"name": "r²SCAN, with Bader's analysis of the density", "program": "our DFT code", "known_error": "In our tests on over 100 crystals, our DFT code's and VASP's mean charges of an element differed by 0.01 e in the median, and by about 0.3 e at most, in perchlorates, where our DFT code's match a calculation with all the electrons."}, "notes": ["Sites are numbered by element in the order of the structure's list, and are given only where an element's atoms differ by 0.05 e or more.", "A Bader charge is not an oxidation state: in a salt it's usually smaller, and in an alloy it also counts how the atoms share the space.", "Our own script averages the atoms' charges, and gives any maximum of the density on a bond between two like atoms of a non-metal or metalloid to those atoms.", "Electrons between the atoms, as in an electride, count as an atom's unless the density has a maximum there.", "The values leave out spin–orbit coupling."], "values": {"mean_charges_e": {"Ba": 1.07, "Sr": 1.29, "Al": -0.66, "Sn": -2.25}, "charges_of_unlike_sites_e": {"Ba1": 1.02, "Ba2": 1.11, "Al1": -0.91, "Al2": -0.5}, "mean_basin_volumes_Å3": {"Ba": 30.3, "Sr": 23.8, "Al": 28.1, "Sn": 62.6}}, "structure": {"cell": {"a": 6.004, "c": 11.145}, "sites": [["Ba", "2g", 0, 0, 0.3265], ["Ba", "2h", "1/3", "2/3", 0.1987], ["Sr", "1e", "2/3", "1/3", 0], ["Al", "2i", "2/3", "1/3", 0.3216], ["Al", "3k", 0.4903, 0.5097, 0.5], ["Sn", "1a", 0, 0, 0]], "relaxed_in": "r²SCAN", "starting_structure": "a calculated one from the Open Quantum Materials Database"}, "ground_state": {"method": "r²SCAN", "program": "our DFT code", "energy_above_hull_meV_per_atom": 0, "magnetic_order": "none"}, "run_times": {"this_property": ["Our DFT code, r²SCAN single point with Bader charges (11 atoms, 320 k-points): 37 s on 4 vCPUs (AMD EPYC)."]}}